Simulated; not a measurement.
{"formula": "GdMg2Cu9", "space_group": "P6_3/mmc", "property": "a calculation that gave no result", "of": {"calculation": "the analysis of the shells"}, "method": {"name": "the analysis of the shells, for the crystal as relaxed in r²SCAN", "program": "dft"}, "notes": ["The remaining notes are on the crystal's structure and ground state.", "r²SCAN can choose the wrong magnetic order in a metal."], "caution": "The crystal's structure or ground state is in some doubt; see the notes after the results.", "structure": {"cell": {"a": 4.976, "c": 16.021}, "sites": [["Gd", "2c", "1/3", "2/3", 0.25], ["Mg", "4f", "1/3", "2/3", 0.0319], ["Cu", "2a", 0, 0, 0], ["Cu", "2b", 0, 0, 0.25], ["Cu", "2d", "1/3", "2/3", 0.75], ["Cu", "12k", 0.1678, 0.3356, 0.6232]], "relaxed_in": "r²SCAN", "starting_structure": "a calculated one from the Open Quantum Materials Database"}, "ground_state": {"method": "r²SCAN", "program": "dft", "energy_above_hull_meV_per_atom": 0, "magnetic_order": "antiferromagnetic", "kind_of_order_is_decided_in_this_method": false}, "notes_on_the_results": {"notes": ["The DFT code has no result, since this run didn't finish.", "The remaining notes are on the crystal's structure and ground state.", "The magnetic order is undecided, since the lowest states are too close to rank with confidence."]}, "run_times": {"this_calculation": ["r²SCAN single point with density of states (48 atoms, 7×7×7 k-mesh, 14×14×14 k-mesh for the density of states, spin-polarised): 38 min on 32 vCPUs (AMD EPYC).", "r²SCAN single point with density of states, out of memory (48 atoms, 11×11×11 k-mesh, 14×14×14 k-mesh for the density of states, spin-polarised): 38 s on 16 vCPUs (AMD EPYC).", "Together these used 20 vCPU-hours."]}}